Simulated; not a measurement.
{"formula": "Ca2SnS4", "space_group": "Pnma", "property": "infrared spectrum", "method": {"name": "r²SCAN+rVV10, from the harmonic vibrations at Γ and the Born charges, with the response to a field in r²SCAN", "program": "dft", "known_error": "In our tests of r²SCAN on 200 measured infrared and Raman lines of 41 crystals, half of the frequencies were within 1.6% and nine in ten within 7%, soft ones worst, but no intensity was compared with a measurement."}, "notes": ["By symmetry, the optical modes are 11Ag + 7B1g + 11B2g + 7B3g, seen in Raman spectra alone; 13B1u + 9B2u + 13B3u, seen in infrared spectra alone; and 10Au, seen in neither.", "Only a few kinds of bond are examined in naming a mode's motion, so it may also stretch others.", "The lines are at their harmonic, transverse frequencies. Stability away from Γ wasn't calculated. Intensities are areas, averaged over directions and for a mole of the formula as it's written. A relative one has the largest as 100, and is null where symmetry forbids the line. Brackets give the direction of the field that is absorbed. Only the main shares of the kinetic energy are given.", "The values leave out spin–orbit coupling.", "The remaining notes are on the crystal's structure and ground state.", "The gap in r²SCAN+rVV10 is typically 20 to 30% too narrow, by our tests."], "caution": "Some of these results are doubtful; see the notes after them.", "values": {"infrared_active_lines": 35, "strongest_line_cm-1": 238, "its_intensity_km_per_mol": 272, "total_intensity_km_per_mol": 2449, "highest_polar_longitudinal_frequency_cm-1": 406, "lines": [{"frequency_cm-1": 41, "symmetry": "Au", "relative_intensity": null, "raman_active": false, "kinetic_energy": "S 42%, Ca 31%, Sn 27%"}, {"frequency_cm-1": 55, "symmetry": "B3g", "relative_intensity": null, "raman_active": true, "kinetic_energy": "Sn 41%, S 32%, Ca 27%", "motion": "shifts SnS₄ groups"}, {"frequency_cm-1": 55, "symmetry": "B3u (∥ a)", "relative_intensity": 0, "raman_active": false, "kinetic_energy": "Sn 46%, S 35%, Ca 20%", "motion": "shifts SnS₄ groups"}, {"frequency_cm-1": 60, "symmetry": "Au", "relative_intensity": null, "raman_active": false, "kinetic_energy": "S 45%, Ca 31%, Sn 25%"}, {"frequency_cm-1": 64, "symmetry": "B2u (∥ b)", "relative_intensity": 2, "raman_active": false, "kinetic_energy": "S 49%, Ca 44%"}, {"frequency_cm-1": 67, "symmetry": "Ag", "relative_intensity": null, "raman_active": true, "kinetic_energy": "Sn 53%, S 34%", "motion": "shifts SnS₄ groups"}, {"frequency_cm-1": 72, "symmetry": "B2g", "relative_intensity": null, "raman_active": true, "kinetic_energy": "Sn 70%, S 24%", "motion": "shifts SnS₄ groups"}, {"frequency_cm-1": 75, "symmetry": "Ag", "relative_intensity": null, "raman_active": true, "kinetic_energy": "Sn 51%, S 31%, Ca 18%", "motion": "shifts SnS₄ groups"}, {"frequency_cm-1": 75, "symmetry": "B1u (∥ c)", "relative_intensity": 0, "raman_active": false, "kinetic_energy": "Sn 67%, S 28%", "motion": "shifts SnS₄ groups"}, {"frequency_cm-1": 75, "symmetry": "B1g", "relative_intensity": null, "raman_active": true, "kinetic_energy": "Sn 74%, S 22%", "motion": "shifts SnS₄ groups"}, {"frequency_cm-1": 90, "symmetry": "Au", "relative_intensity": null, "raman_active": false, "kinetic_energy": "Ca 46%, S 39%, Sn 15%"}, {"frequency_cm-1": 93, "symmetry": "B2g", "relative_intensity": null, "raman_active": true, "kinetic_energy": "Sn 56%, S 35%", "motion": "shifts SnS₄ groups"}, {"frequency_cm-1": 99, "symmetry": "B2u (∥ b)", "relative_intensity": 2, "raman_active": false, "kinetic_energy": "Ca 55%, S 45%"}, {"frequency_cm-1": 103, "symmetry": "B2u (∥ b)", "relative_intensity": 2, "raman_active": false, "kinetic_energy": "Ca 50%, S 31%, Sn 19%"}, {"frequency_cm-1": 104, "symmetry": "B3u (∥ a)", "relative_intensity": 0, "raman_active": false, "kinetic_energy": "Ca 38%, Sn 36%, S 26%"}, {"frequency_cm-1": 106, "symmetry": "B1u (∥ c)", "relative_intensity": 0, "raman_active": false, "kinetic_energy": "Ca 50%, S 47%"}, {"frequency_cm-1": 107, "symmetry": "B3g", "relative_intensity": null, "raman_active": true, "kinetic_energy": "S 39%, Sn 34%, Ca 27%"}, {"frequency_cm-1": 109, "symmetry": "B1u (∥ c)", "relative_intensity": 0, "raman_active": false, "kinetic_energy": "Ca 55%, S 40%"}, {"frequency_cm-1": 124, "symmetry": "Au", "relative_intensity": null, "raman_active": false, "kinetic_energy": "Ca 55%, S 38%"}, {"frequency_cm-1": 125, "symmetry": "B3u (∥ a)", "relative_intensity": 0, "raman_active": false, "kinetic_energy": "Ca 57%, S 31%"}, {"frequency_cm-1": 127, "symmetry": "B1u (∥ c)", "relative_intensity": 0, "raman_active": false, "kinetic_energy": "Ca 62%, S 22%, Sn 15%"}, {"frequency_cm-1": 132, "symmetry": "Ag", "relative_intensity": null, "raman_active": true, "kinetic_energy": "Ca 40%, Sn 31%, S 29%"}, {"frequency_cm-1": 140, "symmetry": "B2g", "relative_intensity": null, "raman_active": true, "kinetic_energy": "S 53%, Ca 36%"}, {"frequency_cm-1": 141, "symmetry": "B1g", "relative_intensity": null, "raman_active": true, "kinetic_energy": "S 84%, Ca 16%", "motion": "turns SnS₄ groups"}, {"frequency_cm-1": 145, "symmetry": "B2u (∥ b)", "relative_intensity": 2, "raman_active": false, "kinetic_energy": "S 52%, Ca 31%, Sn 17%", "motion": "bends SnS₄ groups"}, {"frequency_cm-1": 148, "symmetry": "Ag", "relative_intensity": null, "raman_active": true, "kinetic_energy": "Ca 48%, S 46%"}, {"frequency_cm-1": 155, "symmetry": "B3g", "relative_intensity": null, "raman_active": true, "kinetic_energy": "S 89%", "motion": "turns SnS₄ groups"}, {"frequency_cm-1": 169, "symmetry": "B3u (∥ a)", "relative_intensity": 1, "raman_active": false, "kinetic_energy": "S 65%, Ca 29%"}, {"frequency_cm-1": 171, "symmetry": "B1g", "relative_intensity": null, "raman_active": true, "kinetic_energy": "S 93%"}, {"frequency_cm-1": 173, "symmetry": "B2g", "relative_intensity": null, "raman_active": true, "kinetic_energy": "S 56%, Ca 39%"}, {"frequency_cm-1": 173, "symmetry": "B3g", "relative_intensity": null, "raman_active": true, "kinetic_energy": "S 96%", "motion": "bends SnS₄ groups"}, {"frequency_cm-1": 175, "symmetry": "B1g", "relative_intensity": null, "raman_active": true, "kinetic_energy": "S 55%, Ca 45%"}, {"frequency_cm-1": 175, "symmetry": "Ag", "relative_intensity": null, "raman_active": true, "kinetic_energy": "S 85%", "motion": "turns SnS₄ groups"}, {"frequency_cm-1": 178, "symmetry": "Au", "relative_intensity": null, "raman_active": false, "kinetic_energy": "S 84%, Ca 16%", "motion": "turns SnS₄ groups"}, {"frequency_cm-1": 183, "symmetry": "B1u (∥ c)", "relative_intensity": 10, "raman_active": false, "kinetic_energy": "S 44%, Ca 37%, Sn 20%"}, {"frequency_cm-1": 188, "symmetry": "B2g", "relative_intensity": null, "raman_active": true, "kinetic_energy": "S 70%, Ca 29%", "motion": "bends SnS₄ groups"}, {"frequency_cm-1": 198, "symmetry": "B2u (∥ b)", "relative_intensity": 11, "raman_active": false, "kinetic_energy": "Ca 57%, S 43%"}, {"frequency_cm-1": 201, "symmetry": "B3u (∥ a)", "relative_intensity": 87, "raman_active": false, "kinetic_energy": "Ca 57%, S 43%"}, {"frequency_cm-1": 204, "symmetry": "Au", "relative_intensity": null, "raman_active": false, "kinetic_energy": "Ca 81%"}, {"frequency_cm-1": 207, "symmetry": "B1g", "relative_intensity": null, "raman_active": true, "kinetic_energy": "S 94%"}, {"frequency_cm-1": 213, "symmetry": "B1u (∥ c)", "relative_intensity": 43, "raman_active": false, "kinetic_energy": "Ca 56%, S 43%"}, {"frequency_cm-1": 213, "symmetry": "Ag", "relative_intensity": null, "raman_active": true, "kinetic_energy": "S 85%", "motion": "bends SnS₄ groups"}, {"frequency_cm-1": 214, "symmetry": "B3u (∥ a)", "relative_intensity": 2, "raman_active": false, "kinetic_energy": "Ca 61%, S 35%"}, {"frequency_cm-1": 216, "symmetry": "Au", "relative_intensity": null, "raman_active": false, "kinetic_energy": "S 61%, Ca 39%"}, {"frequency_cm-1": 219, "symmetry": "B3g", "relative_intensity": null, "raman_active": true, "kinetic_energy": "S 95%", "motion": "bends SnS₄ groups"}, {"frequency_cm-1": 219, "symmetry": "B3u (∥ a)", "relative_intensity": 2, "raman_active": false, "kinetic_energy": "Ca 57%, S 41%"}, {"frequency_cm-1": 225, "symmetry": "B2g", "relative_intensity": null, "raman_active": true, "kinetic_energy": "S 66%, Ca 31%"}, {"frequency_cm-1": 228, "symmetry": "B2u (∥ b)", "relative_intensity": 8, "raman_active": false, "kinetic_energy": "S 58%, Ca 42%"}, {"frequency_cm-1": 230, "symmetry": "B1g", "relative_intensity": null, "raman_active": true, "kinetic_energy": "S 74%, Ca 21%", "motion": "bends SnS₄ groups"}, {"frequency_cm-1": 231, "symmetry": "Au", "relative_intensity": null, "raman_active": false, "kinetic_energy": "S 60%, Ca 40%"}, {"frequency_cm-1": 232, "symmetry": "B3g", "relative_intensity": null, "raman_active": true, "kinetic_energy": "S 69%, Ca 30%"}, {"frequency_cm-1": 232, "symmetry": "B1u (∥ c)", "relative_intensity": 0, "raman_active": false, "kinetic_energy": "Ca 68%, S 29%"}, {"frequency_cm-1": 235, "symmetry": "B2u (∥ b)", "relative_intensity": 92, "raman_active": false, "kinetic_energy": "S 62%, Ca 37%"}, {"frequency_cm-1": 238, "symmetry": "Ag", "relative_intensity": null, "raman_active": true, "kinetic_energy": "S 63%, Ca 31%"}, {"frequency_cm-1": 238, "symmetry": "B1u (∥ c)", "relative_intensity": 100, "raman_active": false, "kinetic_energy": "S 62%, Ca 30%", "motion": "bends SnS₄ groups"}, {"frequency_cm-1": 240, "symmetry": "B3u (∥ a)", "relative_intensity": 69, "raman_active": false, "kinetic_energy": "S 54%, Ca 44%"}, {"frequency_cm-1": 241, "symmetry": "B2g", "relative_intensity": null, "raman_active": true, "kinetic_energy": "S 86%", "motion": "bends SnS₄ groups"}, {"frequency_cm-1": 242, "symmetry": "Au", "relative_intensity": null, "raman_active": false, "kinetic_energy": "Ca 60%, S 40%"}, {"frequency_cm-1": 243, "symmetry": "B2u (∥ b)", "relative_intensity": 71, "raman_active": false, "kinetic_energy": "Ca 57%, S 42%"}, {"frequency_cm-1": 246, "symmetry": "B3u (∥ a)", "relative_intensity": 24, "raman_active": false, "kinetic_energy": "Ca 55%, S 32%"}, {"frequency_cm-1": 249, "symmetry": "B1u (∥ c)", "relative_intensity": 19, "raman_active": false, "kinetic_energy": "S 64%, Ca 33%"}, {"frequency_cm-1": 255, "symmetry": "Ag", "relative_intensity": null, "raman_active": true, "kinetic_energy": "S 67%, Ca 23%", "motion": "bends SnS₄ groups"}, {"frequency_cm-1": 266, "symmetry": "B3u (∥ a)", "relative_intensity": 2, "raman_active": false, "kinetic_energy": "S 48%, Ca 46%"}, {"frequency_cm-1": 268, "symmetry": "B1u (∥ c)", "relative_intensity": 67, "raman_active": false, "kinetic_energy": "Ca 65%, S 33%"}, {"frequency_cm-1": 269, "symmetry": "B2g", "relative_intensity": null, "raman_active": true, "kinetic_energy": "S 52%, Ca 43%"}, {"frequency_cm-1": 336, "symmetry": "Ag", "relative_intensity": null, "raman_active": true, "kinetic_energy": "S 81%, Sn 18%", "motion": "stretches Sn–S antisymmetrically"}, {"frequency_cm-1": 336, "symmetry": "B3g", "relative_intensity": null, "raman_active": true, "kinetic_energy": "S 80%, Sn 20%", "motion": "stretches Sn–S antisymmetrically"}, {"frequency_cm-1": 338, "symmetry": "B2u (∥ b)", "relative_intensity": 100, "raman_active": false, "kinetic_energy": "S 79%, Sn 19%", "motion": "stretches Sn–S antisymmetrically"}, {"frequency_cm-1": 338, "symmetry": "B2g", "relative_intensity": null, "raman_active": true, "kinetic_energy": "S 81%, Sn 19%", "motion": "stretches Sn–S antisymmetrically"}, {"frequency_cm-1": 343, "symmetry": "B1g", "relative_intensity": null, "raman_active": true, "kinetic_energy": "S 78%, Sn 21%", "motion": "stretches Sn–S antisymmetrically"}, {"frequency_cm-1": 344, "symmetry": "Au", "relative_intensity": null, "raman_active": false, "kinetic_energy": "S 77%, Sn 21%", "motion": "stretches Sn–S antisymmetrically"}, {"frequency_cm-1": 350, "symmetry": "B3u (∥ a)", "relative_intensity": 66, "raman_active": false, "kinetic_energy": "S 83%", "motion": "stretches Sn–S"}, {"frequency_cm-1": 350, "symmetry": "Ag", "relative_intensity": null, "raman_active": true, "kinetic_energy": "S 99%", "motion": "stretches Sn–S symmetrically"}, {"frequency_cm-1": 353, "symmetry": "B1u (∥ c)", "relative_intensity": 12, "raman_active": false, "kinetic_energy": "S 93%", "motion": "stretches Sn–S symmetrically"}, {"frequency_cm-1": 354, "symmetry": "B3u (∥ a)", "relative_intensity": 17, "raman_active": false, "kinetic_energy": "S 90%", "motion": "stretches Sn–S"}, {"frequency_cm-1": 355, "symmetry": "B2g", "relative_intensity": null, "raman_active": true, "kinetic_energy": "S 96%", "motion": "stretches Sn–S symmetrically"}, {"frequency_cm-1": 374, "symmetry": "B1u (∥ c)", "relative_intensity": 16, "raman_active": false, "kinetic_energy": "S 77%, Sn 18%", "motion": "stretches Sn–S antisymmetrically"}, {"frequency_cm-1": 377, "symmetry": "B3u (∥ a)", "relative_intensity": 0, "raman_active": false, "kinetic_energy": "S 79%, Sn 21%", "motion": "stretches Sn–S antisymmetrically"}, {"frequency_cm-1": 377, "symmetry": "B1u (∥ c)", "relative_intensity": 71, "raman_active": false, "kinetic_energy": "S 78%, Sn 18%", "motion": "stretches Sn–S antisymmetrically"}, {"frequency_cm-1": 380, "symmetry": "Ag", "relative_intensity": null, "raman_active": true, "kinetic_energy": "S 81%, Sn 18%", "motion": "stretches Sn–S antisymmetrically"}, {"frequency_cm-1": 382, "symmetry": "B2g", "relative_intensity": null, "raman_active": true, "kinetic_energy": "S 81%, Sn 19%", "motion": "stretches Sn–S antisymmetrically"}]}, "structure": {"cell": {"a": 13.862, "b": 8.155, "c": 6.542}, "sites": [["Ca", "4a", 0, 0, 0], ["Ca", "4c", 0.2284, 0.25, 0.4908], ["Sn", "4c", 0.4071, 0.25, 0.915], ["S", "4c", 0.0653, 0.25, 0.7393], ["S", "4c", 0.407, 0.25, 0.2766], ["S", "8d", 0.1695, 0.5212, 0.2485]], "relaxed_in": "r²SCAN+rVV10", "starting_structure": "a calculated one from the Materials Project"}, "ground_state": {"method": "r²SCAN+rVV10", "program": "dft", "energy_above_hull_meV_per_atom": 22, "magnetic_order": "none"}, "notes_on_the_results": {"notes": ["The second strongest line, at 338 cm⁻¹, is 100% as strong as the strongest, so a small error could make them change places.", "The Born charges, as means over directions and each element's atoms, are 2.38 for Ca, 2.85 for Sn and −1.90 for S. A line's dipole needn't follow from the mean Born charges, since their principal values run from 1.43 to 2.83 for Ca and from −2.80 to −1.47 for S."]}, "run_times": {"this_property": ["r²SCAN+rVV10 finite-difference Γ-point phonons with their ground state (28 atoms, 24 k-points): 3.5 min on 16 vCPUs (AMD EPYC).", "r²SCAN DFPT permittivity and Born charges with their ground state (28 atoms, 24 k-points, further k-points of its own for the field's response): 71 s on 16 vCPUs (AMD EPYC).", "Together these used 76 vCPU-minutes."]}}